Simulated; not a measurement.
{"material": "amorphous SiO₂/largely crystalline HfO₂ with an oxide layer of 75% Pa and 25% Eu", "family": "dipole layers between amorphous silica and largely crystalline hafnia", "design": {"dopant": "Pa", "codopant": "Eu", "share": 25}, "added_cations_1e14_per_cm2": {"Eu": 1.81, "Pa": 5.44}, "method": "Learned potentials made this structure. NEP89 quenched the two films, and PET-MAD relaxed them, and then, with every mass set to 25 u, melted the middle of the stack at 5000 K, held it at 3200 K for 4.5 ps, cooled it to 1400 K in 9 ps and then to 100 K, and relaxed it. r²SCAN in VASP at 420 eV (PAW, Γ point, dipole correction) then relaxed it for up to 12 steps, towards 0.12 eV/Å. Atoms tagged 0 stayed where the potentials put them, and those tagged 2 moved as one body. A threshold shift is the vacuum step of a blank, which is the same stack with a layer of HfO₂, less this stack's. The learned potential is poor for open 4f shells, so it melted Y in place of Eu, and only the DFT relaxation tells the two apart. There Eu is trivalent, with its 4f electrons held in the core, so their levels are left out of the gap. Our DFT code has no PAW file of Eu, Gd or Yb with 4f in the core, so VASP calculated these cells. The undoped ones are our DFT code's.", "check_against_measurements": "This method missed its check: for six elements, differences between mean shifts were 0.32 V off, where 0.25 was allowed and predicting no change gives 0.44. That supports a large change's direction, and not its size. The other quantities are unchecked. No measured shift was compared for Eu. No measured shift was compared for Pa.", "limits": "There is no silicon channel, gate metal or fixed charge, and the layer was put at the interface by hand. The potentials have no explicit long-range electrostatics. PET-MAD's energies favour large dipoles more than r²SCAN's do, so it probably exaggerates differences between layers. The slab's free faces can set its gap. The melt's height is fixed by an assumed volume for each oxide, which the added thickness mostly repeats.", "note": "This is one small glass. Its step scatters from glass to glass by 0.6 to 1.2 V, depending on the layer, so only the mean of many is a prediction. A state's shares are of its weight inside VASP's PAW spheres, and another division would give other shares.", "zero_of_the_shifts": "The blank only adds HfO₂ to HfO₂, which should shift nothing, yet its vacuum step lies 0.26 ± 0.05 V from that of the stack with no layer, for an unknown cause. So the zero of these shifts is unsure by about that much, and those from the blank were mostly more negative than the measured ones.", "threshold_shift_of_all_cells_V": {"mean": -0.34, "standard_error": 0.055, "cells": 128, "mean_from_the_stack_with_no_layer": -0.075}, "r2SCAN": {"vacuum_step_hafnia_less_silica_eV": -1.502, "slab_gap_eV": 2.915, "highest_filled_state_shares": {"O": 0.79, "Si": 0.0, "Hf": 0.07, "Pa": 0.05, "Eu": 0.09}, "lowest_empty_state_shares": {"O": 0.02, "Si": 0.0, "Hf": 0.0, "Pa": 0.98, "Eu": 0.0}, "threshold_shift_V": 0.207, "largest_force_left_eV_per_angstrom": 0.419, "dopants": {"Eu": {"effective_coordination_number": 6.02, "oxygen_bond_angstrom": 2.306, "share_of_its_oxygens_on_Si": 0.23, "share_of_its_oxygens_on_Hf": 0.54}, "Pa": {"effective_coordination_number": 5.43, "oxygen_bond_angstrom": 2.173, "share_of_its_oxygens_on_Si": 0.35, "share_of_its_oxygens_on_Hf": 0.35}}, "Si_O_Si_bridges": 43, "oxygens_on_one_Si": 10, "O_O_bonds": 0}, "structure_from_the_learned_potentials": {"cell_angstrom": [10.5, 10.5, 30.0], "elements": "O O Si O O O O Si O O O Si O O O Si O Si Si O O O O O O O Si O Si Si O O O Si O O Si O Si O Si O O O O Si O O Si O Si O O O O Si O O Si O O Si Si O O Si Si O Si Si O O O O Hf O O O O O O O O O Hf Hf O Hf Hf O O Hf O Hf O O O Hf O Hf Hf O O O O O O Hf Hf O O O Hf Hf O O Hf O Hf O O Hf O O O Hf O O O O Hf Hf O Hf O O O Hf O O O O Hf Hf O O O Pa O Pa O O O O Pa O O Pa O Pa O O O O O Pa Eu O Eu O", "tags": "10001001100001100100101100100110101011111001100111110011100001001111001122121112221222121112211211212121222122111212121122221221111222112111212111111111111111111111111111", "positions_angstrom": [[6.346, 9.118, 10.156], [10.329, 9.98, 5.724], [3.38, 1.358, 6.427], [6.757, 5.049, 8.621], [0.651, 9.306, 10.258], [6.169, 8.656, 5.924], [4.841, 9.188, 8.106], [3.426, 8.661, 12.147], [3.123, 5.166, 10.953], [3.032, 5.545, 5.499], [8.821, 7.913, 5.8], [7.364, 7.682, 6.467], [7.902, 3.769, 6.652], [8.092, 7.263, 10.62], [2.769, 2.522, 10.354], [0.332, 0.782, 6.542], [10.494, 8.426, 7.832], [4.039, 2.138, 9.431], [10.331, 9.633, 8.922], [9.469, 2.91, 8.648], [10.305, 3.1, 13.938], [4.723, 3.605, 9.248], [5.733, 5.306, 10.992], [5.0, 0.902, 9.895], [10.488, 4.592, 6.944], [1.016, 7.548, 5.533], [8.852, 3.297, 10.127], [3.54, 8.05, 6.161], [9.413, 3.357, 7.088], [4.382, 5.662, 11.838], [9.054, 10.312, 14.747], [0.295, 0.471, 8.146], [9.53, 2.42, 11.326], [10.304, 8.426, 6.202], [4.176, 7.241, 12.099], [1.853, 0.997, 6.107], [0.354, 8.417, 11.582], [4.483, 4.889, 13.217], [2.087, 3.987, 10.644], [7.8, 2.717, 14.705], [9.236, 8.865, 14.099], [9.912, 2.078, 6.22], [6.963, 6.157, 6.164], [7.22, 3.118, 10.241], [1.125, 4.538, 9.451], [3.625, 4.202, 6.265], [1.872, 6.428, 7.664], [1.786, 8.54, 12.351], [7.678, 8.42, 9.564], [3.772, 9.332, 10.701], [6.104, 4.245, 9.839], [9.619, 9.003, 12.488], [3.558, 1.579, 8.034], [3.666, 2.724, 5.576], [9.915, 8.022, 17.252], [4.956, 9.77, 9.663], [1.182, 3.701, 11.93], [4.324, 0.111, 5.96], [2.386, 6.914, 6.181], [5.187, 4.408, 6.633], [7.48, 7.823, 8.067], [9.063, 6.135, 11.309], [4.714, 9.126, 6.505], [2.556, 3.998, 7.489], [0.035, 6.863, 11.287], [0.212, 2.531, 12.458], [6.958, 7.177, 15.481], [6.495, 5.11, 20.782], [6.7, 4.818, 7.01], [1.29, 4.928, 7.9], [9.111, 4.879, 10.306], [8.776, 9.619, 9.402], [6.494, 5.884, 24.437], [1.244, 8.638, 22.676], [2.889, 3.465, 19.114], [1.235, 5.911, 22.485], [2.158, 9.127, 15.995], [9.847, 10.019, 20.813], [1.195, 2.192, 18.628], [4.747, 8.64, 22.664], [4.746, 0.665, 22.479], [6.494, 0.634, 24.432], [2.82, 1.266, 15.273], [2.991, 5.886, 24.43], [9.996, 9.758, 22.974], [8.242, 1.921, 24.069], [5.085, 7.831, 19.638], [8.242, 7.17, 24.066], [1.201, 0.854, 20.305], [2.889, 1.996, 20.556], [0.915, 1.107, 12.818], [4.744, 1.923, 24.063], [4.742, 3.389, 22.674], [4.856, 1.016, 20.395], [7.846, 7.722, 19.405], [9.993, 8.323, 24.501], [10.009, 2.019, 20.548], [8.169, 0.865, 20.347], [6.491, 8.326, 24.488], [4.631, 6.072, 20.394], [4.743, 7.175, 24.058], [8.269, 10.137, 18.58], [6.491, 3.076, 24.498], [4.658, 2.476, 18.933], [1.239, 3.386, 22.673], [9.99, 5.881, 24.437], [8.249, 8.635, 22.676], [9.737, 8.795, 19.084], [9.989, 4.505, 22.966], [9.99, 3.074, 24.494], [3.135, 6.644, 15.808], [10.018, 4.727, 20.797], [8.362, 6.06, 20.372], [2.99, 4.506, 22.966], [4.743, 4.93, 18.782], [2.997, 8.325, 24.487], [3.004, 8.675, 19.198], [9.997, 0.633, 24.445], [9.942, 3.408, 19.042], [4.184, 9.071, 17.647], [2.991, 3.075, 24.493], [2.996, 9.758, 22.962], [8.249, 0.66, 22.488], [4.744, 5.91, 22.481], [2.281, 4.233, 14.785], [1.242, 1.922, 24.065], [2.998, 0.634, 24.43], [1.137, 4.704, 18.753], [6.547, 2.233, 20.629], [10.136, 7.24, 20.341], [6.509, 3.545, 19.004], [6.493, 4.507, 22.968], [8.24, 3.382, 22.674], [1.24, 7.172, 24.065], [10.488, 5.435, 15.671], [6.533, 10.066, 20.831], [8.241, 5.91, 22.484], [1.265, 6.062, 20.282], [2.952, 4.724, 20.785], [3.174, 10.032, 20.72], [1.239, 0.663, 22.484], [8.272, 4.754, 18.874], [6.5, 9.758, 22.963], [6.335, 8.979, 18.565], [1.756, 7.2, 18.469], [3.692, 9.455, 13.55], [6.441, 0.391, 16.002], [1.049, 7.175, 16.37], [1.175, 9.759, 19.011], [1.48, 10.336, 14.461], [0.191, 8.265, 14.59], [8.703, 5.567, 12.788], [8.072, 7.822, 14.49], [2.889, 7.232, 20.678], [8.151, 1.374, 16.321], [3.15, 3.389, 17.064], [7.346, 5.652, 15.884], [1.292, 2.929, 15.923], [5.554, 0.312, 18.65], [4.343, 4.833, 15.318], [8.272, 2.19, 18.77], [6.538, 2.878, 17.129], [6.574, 8.158, 16.718], [9.578, 3.217, 16.763], [0.37, 1.06, 16.003], [8.792, 4.516, 14.748], [4.357, 8.57, 15.564], [4.997, 3.055, 15.069], [4.745, 1.634, 16.775], [5.552, 6.983, 14.71]]}, "structure_after_r2SCAN": {"cell_angstrom": [10.5, 10.5, 30.0], "elements": "O O Si O O O O Si O O O Si O O O Si O Si Si O O O O O O O Si O Si Si O O O Si O O Si O Si O Si O O O O Si O O Si O Si O O O O Si O O Si O O Si Si O O Si Si O Si Si O O O O Hf O O O O O O O O O Hf Hf O Hf Hf O O Hf O Hf O O O Hf O Hf Hf O O O O O O Hf Hf O O O Hf Hf O O Hf O Hf O O Hf O O O Hf O O O O Hf Hf O Hf O O O Hf O O O O Hf Hf O O O Pa O Pa O O O O Pa O O Pa O Pa O O O O O Pa Eu O Eu O", "tags": "10001001100001100100101100100110101011111001100111110011100001001111001122121112221222121112211211212121222122111212121122221221111222112111212111111111111111111111111111", "positions_angstrom": [[6.343, 9.154, 10.152], [10.329, 9.98, 5.724], [3.38, 1.358, 6.427], [6.757, 5.049, 8.621], [0.655, 9.351, 10.272], [6.169, 8.656, 5.924], [4.841, 9.188, 8.106], [3.442, 8.683, 12.078], [3.133, 5.29, 10.79], [3.032, 5.545, 5.499], [8.821, 7.913, 5.8], [7.364, 7.682, 6.467], [7.902, 3.769, 6.652], [8.073, 7.307, 10.62], [2.754, 2.577, 10.347], [0.332, 0.782, 6.542], [10.494, 8.426, 7.832], [4.019, 2.149, 9.435], [10.331, 9.633, 8.922], [9.469, 2.91, 8.648], [10.368, 3.143, 13.903], [4.723, 3.605, 9.248], [5.755, 5.357, 10.953], [4.953, 0.902, 9.928], [10.488, 4.592, 6.944], [1.016, 7.548, 5.533], [8.887, 3.342, 10.124], [3.54, 8.05, 6.161], [9.413, 3.357, 7.088], [4.376, 5.696, 11.744], [8.632, 10.452, 14.744], [0.295, 0.471, 8.146], [9.631, 2.499, 11.313], [10.304, 8.426, 6.202], [4.202, 7.259, 12.155], [1.853, 0.997, 6.107], [0.354, 8.5, 11.616], [4.383, 4.811, 13.055], [2.105, 4.064, 10.608], [7.971, 2.854, 14.891], [9.196, 9.083, 14.148], [9.912, 2.078, 6.22], [6.963, 6.157, 6.164], [7.252, 3.146, 10.264], [1.091, 4.547, 9.441], [3.625, 4.202, 6.265], [1.872, 6.428, 7.664], [1.808, 8.584, 12.381], [7.668, 8.449, 9.551], [3.733, 9.264, 10.6], [6.115, 4.244, 9.837], [9.687, 9.152, 12.555], [3.558, 1.579, 8.034], [3.666, 2.724, 5.576], [10.109, 8.167, 17.323], [4.95, 9.78, 9.641], [1.258, 3.837, 11.941], [4.324, 0.111, 5.96], [2.386, 6.914, 6.181], [5.187, 4.408, 6.633], [7.48, 7.823, 8.067], [9.062, 6.189, 11.28], [4.714, 9.126, 6.505], [2.556, 3.998, 7.489], [0.013, 6.958, 11.3], [0.324, 2.617, 12.436], [7.227, 7.104, 15.551], [6.706, 5.511, 20.733], [6.7, 4.818, 7.01], [1.29, 4.928, 7.9], [9.122, 4.937, 10.27], [8.774, 9.637, 9.389], [6.698, 6.313, 24.363], [1.447, 9.067, 22.602], [3.174, 3.87, 19.063], [1.439, 6.339, 22.411], [2.399, 9.097, 15.756], [10.059, 10.414, 20.735], [1.394, 2.498, 18.5], [4.951, 9.069, 22.591], [4.95, 1.094, 22.406], [6.698, 1.063, 24.358], [2.865, 1.256, 15.543], [3.195, 6.314, 24.357], [10.2, 10.187, 22.9], [8.446, 2.35, 23.995], [5.338, 8.158, 19.529], [8.446, 7.599, 23.993], [1.418, 1.198, 20.251], [3.05, 2.426, 20.489], [1.083, 1.209, 12.761], [4.947, 2.352, 23.989], [4.946, 3.817, 22.6], [4.982, 1.382, 20.399], [8.045, 8.114, 19.339], [10.197, 8.752, 24.427], [10.253, 2.419, 20.5], [8.387, 1.24, 20.3], [6.695, 8.754, 24.414], [4.86, 6.451, 20.336], [4.947, 7.604, 23.984], [8.433, 10.493, 18.498], [6.695, 3.504, 24.424], [4.865, 2.743, 18.88], [1.443, 3.815, 22.6], [10.194, 6.31, 24.363], [8.453, 9.064, 22.602], [9.951, 9.152, 19.037], [10.192, 4.934, 22.893], [10.194, 3.502, 24.42], [3.165, 6.591, 15.605], [10.232, 5.142, 20.724], [8.557, 6.444, 20.296], [3.194, 4.935, 22.893], [4.936, 5.196, 18.778], [3.201, 8.753, 24.414], [3.35, 9.089, 19.13], [10.201, 1.061, 24.372], [10.15, 3.794, 19.033], [4.359, 9.033, 17.361], [3.195, 3.503, 24.42], [3.2, 10.186, 22.889], [8.453, 1.088, 22.415], [4.948, 6.339, 22.407], [2.34, 3.953, 14.702], [1.446, 2.35, 23.992], [3.202, 1.062, 24.356], [1.369, 5.056, 18.692], [6.753, 2.584, 20.483], [10.348, 7.619, 20.266], [6.714, 3.844, 18.886], [6.697, 4.935, 22.894], [8.444, 3.81, 22.6], [1.444, 7.601, 23.991], [10.771, 5.727, 15.411], [6.749, 10.524, 20.758], [8.445, 6.338, 22.411], [1.512, 6.491, 20.207], [3.162, 5.147, 20.715], [3.274, 10.438, 20.742], [1.443, 1.092, 22.411], [8.47, 5.067, 18.852], [6.704, 10.186, 22.889], [6.523, 9.292, 18.328], [2.042, 7.585, 18.427], [3.81, 9.571, 13.394], [6.625, 0.314, 16.625], [1.23, 7.328, 16.389], [1.416, 10.122, 18.938], [1.68, 10.409, 14.36], [0.178, 8.724, 14.775], [8.72, 5.602, 12.748], [8.182, 7.842, 14.438], [3.136, 7.661, 20.604], [8.335, 1.504, 16.4], [3.352, 3.653, 17.019], [7.93, 5.758, 16.077], [1.431, 2.849, 16.136], [5.007, 0.222, 18.812], [4.309, 4.711, 15.139], [8.542, 2.52, 18.696], [6.691, 2.963, 17.134], [6.758, 8.141, 16.685], [9.895, 3.494, 16.726], [0.32, 1.041, 15.762], [9.085, 4.648, 14.69], [4.57, 8.431, 15.344], [5.07, 2.938, 14.998], [4.828, 1.642, 16.844], [5.834, 6.611, 14.853]]}, "run_times": ["melt and quench of 2 cells with the learned potential PET-MAD, 64 runs (170 atoms): 2,748 to 5,863 s each on 4 vCPUs (AMD EPYC, Intel Xeon).", "r²SCAN relaxation in VASP, 128 runs (170 atoms): 1,240 to 6,112 s each on 16 vCPUs (AMD EPYC, Intel Xeon).", "HSE06 single point in VASP, 4 runs (170 atoms): 1,778 to 3,280 s each on 16 vCPUs (AMD EPYC)."]}